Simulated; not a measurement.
{"material": "amorphous Fe₅₆P₂₄B₂₀", "nominal_atomic_percent": {"B": 20.0, "Fe": 56.0, "P": 24.0}, "how_its_cells_were_made": "The learned potential PET-OMat-S 1.0 cooled 4 melts of about 100 atoms (starting temperature 2200 to 2300 K) at 60 to 63 K/ps, with its pressure corrected to DFT's, to 45% of their starting temperature, and then to 300 K in a few ps. VASP, in r²SCAN at one k-point, with collinear spin from a ferromagnetic start, then relaxed each glass's atoms and volume at 0 K. So fast a quench leaves more disorder than a real glass has, and the composition may really crystallise or unmix.", "cell": "Number 3 of 4. One cell's values scatter about the glass's.", "atoms_in_the_cell": {"B": 20, "Fe": 56, "P": 24}, "structure": {"method": "A learned potential's quench, relaxed in r²SCAN by VASP.", "cubic_cell_side_angstrom": 10.256, "positions_angstrom": {"B": [[2.79, 4.98, 1.39], [4.19, 1.26, 1.53], [6.74, 5.78, 5.08], [8.22, 3.41, 5.72], [6.68, 4.63, 9.17], [6.62, 6.92, 6.42], [1.06, 6.25, 6.91], [9.67, 6.17, 7.38], [7.22, 6.02, 10.14], [0.41, 4.87, 7.96], [5.45, 8.02, 1.74], [5.24, 9.46, 5.18], [0.36, 0.54, 1.78], [2.96, 8.85, 0.04], [2.35, 2.77, 9.19], [1.26, 3.39, 7.96], [6.41, 6.52, 1.35], [7.86, 1.53, 8.22], [3.96, 5.29, 0.18], [3.37, 0.31, 2.77]], "Fe": [[5.83, 0.99, 8.23], [10.0, 9.81, 5.32], [0.2, 8.1, 7.01], [5.94, 4.46, 0.89], [5.36, 1.27, 5.82], [9.43, 8.92, 2.8], [9.36, 2.95, 7.62], [7.62, 0.12, 9.81], [1.23, 3.15, 5.82], [7.1, 5.32, 3.11], [6.28, 8.87, 6.78], [7.06, 8.05, 0.25], [3.49, 4.15, 4.85], [0.76, 8.74, 0.81], [3.47, 0.94, 9.19], [8.66, 5.06, 8.97], [4.23, 2.22, 3.29], [0.48, 7.29, 4.63], [4.98, 5.64, 6.33], [8.28, 7.55, 8.08], [3.42, 8.52, 2.15], [7.31, 2.77, 9.84], [3.4, 0.02, 4.79], [2.29, 0.51, 0.99], [8.27, 7.52, 5.26], [5.68, 7.54, 4.56], [7.36, 9.75, 4.56], [8.19, 2.59, 3.71], [0.3, 6.72, 9.29], [2.31, 6.82, 0.74], [5.34, 9.89, 3.13], [9.59, 4.55, 2.53], [3.36, 3.04, 0.7], [4.72, 3.91, 8.9], [2.34, 7.72, 8.41], [2.2, 5.78, 3.18], [7.92, 1.34, 6.16], [2.61, 4.84, 7.19], [0.8, 2.56, 0.79], [6.15, 6.55, 8.4], [9.02, 6.68, 1.02], [4.54, 6.09, 2.1], [7.91, 5.27, 6.67], [6.23, 3.72, 5.07], [7.24, 7.82, 2.81], [6.89, 3.3, 7.47], [4.52, 7.48, 10.15], [6.31, 1.59, 1.72], [0.55, 2.27, 3.24], [0.98, 1.47, 8.68], [8.83, 1.33, 1.5], [2.03, 4.76, 9.59], [4.91, 9.8, 0.48], [1.98, 9.94, 7.12], [1.41, 9.9, 3.26], [2.98, 1.97, 6.98]], "P": [[10.23, 4.84, 0.38], [1.31, 7.68, 2.62], [9.31, 0.73, 3.66], [4.21, 9.93, 6.96], [6.31, 1.65, 3.94], [7.3, 9.83, 1.73], [2.29, 3.56, 2.66], [9.33, 1.48, 9.58], [9.07, 6.5, 3.34], [3.95, 6.07, 8.49], [1.5, 9.73, 9.26], [1.81, 8.86, 5.29], [5.95, 8.91, 8.91], [3.92, 6.29, 4.31], [0.35, 1.32, 6.59], [4.73, 3.35, 6.68], [8.42, 9.41, 6.74], [1.47, 5.29, 5.2], [2.39, 1.92, 4.5], [7.87, 3.4, 1.71], [9.78, 3.83, 4.66], [5.22, 2.01, 10.15], [9.13, 8.58, 9.94], [5.13, 4.19, 3.14]]}}, "density": {"method": "The volume that VASP's r²SCAN gave after the learned potential's quench.", "known_error": "Against 31 measured amorphous metals it was 3% high on average, and its root-mean-square error in a change was 9%.", "g_per_cm3": 6.29}}